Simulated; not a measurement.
{"formula": "TlNi2S2", "space_group": "I4/mmm", "property": "magnetic ground state among collinear orders", "method": {"name": "r²SCAN", "program": "dft", "known_error": "On metals of V to Ni other than oxides and halides in our tests, it told rightly whether a magnet has a net moment or is an antiferromagnet in 82 of 96, made strong magnets' net moments 14% too large on average, and gave moments to 13 of 22 that have no magnetic order. Its competing phases and elements may have used one too. Put on one zero, their energies agreed within 0.13 meV per atom in nine of ten, but about one magnetic run in fifty ended in another state."}, "notes": ["The moments are spins alone, and a site's is that within a sphere whose radius is about 0.4 of its atom's shortest bond.", "The values with spin–orbit coupling rest on a further run, with no atom moved and the spins started along c. All the others leave it out.", "r²SCAN can give a metal moments that are too large, or that the real one lacks, and can choose the wrong order."], "caution": "Some of these results are doubtful; see the notes after them.", "values": {"magnetic_order": "antiferromagnetic", "kind_of_order_is_decided_in_this_method": false, "net_moment_μB_per_formula_unit": 0.0, "site_moments_μB": {"Ni": [1.02, -1.02], "S": [0.2, -0.2]}, "with_spin_orbit": {"sizes_of_spin_moments_μB": {"Ni": 0.98, "S": 0.18}}, "without_it_on_the_same_k_points": {"sizes_of_spin_moments_μB": {"Ni": 0.99, "S": 0.19}}, "list_of_orders": [{"order": "the ground state's order (spins opposed in none of the Ni–Ni pairs at 2.60 Å and all at 6.79 Å)", "energy_meV_per_magnetic_atom": -1.5}, {"order": "spins opposed in none of the Ni–Ni pairs at 2.60 Å and half at 6.79 Å", "energy_meV_per_magnetic_atom": -1.5}, {"order": "parallel spins", "energy_meV_per_magnetic_atom": 0}, {"order": "spins opposed in 1/4 of the Ni–Ni pairs at 2.60 Å and none at 6.79 Å (0.8 μB on Ni)", "energy_meV_per_magnetic_atom": 39}]}, "structure": {"cell": {"a": 3.671, "c": 13.64}, "sites": [["Tl", "2a", 0, 0, 0], ["Ni", "4d", 0, 0.5, 0.25], ["S", "4e", 0, 0, 0.3484]], "relaxed_in": "r²SCAN", "starting_structure": "a measured one from the Crystallography Open Database"}, "ground_state": {"method": "r²SCAN", "program": "dft", "energy_above_hull_meV_per_atom": 55}, "notes_on_the_results": {"notes": ["By their coarse meshes of k-points, the list's energies can be several meV off.", "Its cell's c ends 7% longer than in the measured structure from which it began, which is beyond the usual error.", "The magnetic order is undecided, since the lowest states are too close to rank with confidence. One of them has a net moment of 2.6 μB per formula unit, and the values are for another. Spins are parallel out to 5.80 Å, and opposed in all of the Ni–Ni pairs at 6.82 Å and in all at 7.30 Å. The spins form alternating (001) layers, 6.8 Å apart.", "This is the lowest state found from ten collinear starts. The list's distances and energies, per Ni, are from rougher runs with fewer k-points, on the structure relaxed from parallel spins. With the two compared states relaxed and with the full k-points, this state lies 2.4 meV per Ni below parallel spins. The list leaves out further states, from +54 up."]}}